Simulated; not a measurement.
{"formula": "LaRh3Sn2", "space_group": "Imma", "property": "Mössbauer parameters", "of": {"nucleus": "119Sn"}, "method": {"name": "r²SCAN", "program": "dft", "known_error": "In our tests its isomer shifts missed 27 measured ones by 0.12 mm/s on average, and its splittings were typically a quarter off, and too large for tin(II)."}, "notes": ["The parameters are for atoms at rest. Velocities are for the γ ray of 23.87 keV. The splitting has the sign of eQVzz, for the excited level's tabulated quadrupole moment Q of −132 mb (Stone, IAEA, INDC(NDS)-0833, 2021).", "The isomer shift is against CaSnO₃ or SnO₂, from the density at the nucleus by a straight line that is fitted to the measured shifts of 27 sites. How well it ranks similar crystals hasn't been tested.", "Spin–orbit coupling is left out, which can move the gradients at and beside Sn. In our tests it moved some heavy elements' by next to nothing, and Bi's in Bi₂Se₃ by over half."], "caution": "The crystal's structure or ground state is in some doubt; see the notes after the results.", "values": {"sites": {"Sn": {"isomer_shift_mm_per_s": 1.55, "quadrupole_splitting_mm_per_s": 1.11, "Vzz_1e21_V_per_m2": -12.8, "asymmetry": 0.51, "Vzz_axis": "along a"}}}, "structure": {"cell": {"a": 7.944, "b": 10.186, "c": 5.983}, "sites": [["La", "4e", 0, 0.25, 0.6903], ["Rh", "4c", 0.25, 0.25, 0.25], ["Rh", "8f", 0.2788, 0, 0], ["Sn", "8h", 0, 0.083, 0.2048]], "relaxed_in": "r²SCAN", "starting_structure": "a guess, made by putting other elements into another crystal's structure, and relaxing or resizing it with learned potentials"}, "ground_state": {"method": "r²SCAN", "program": "dft", "energy_above_hull_meV_per_atom": 49, "magnetic_order": "none"}, "notes_on_the_results": {"notes": ["By Löwdin's projections, Sn's valence shell holds 1.28 s and 2.78 p electrons, of which the p orbital along the axis of Vzz holds 0.99 electrons, and the two across it 0.90 each on average. These counts move charge from anions to cations, so they compare only between sites with like neighbours, and to about 0.03 electron. In our tests an imbalance of under 0.2 electron followed the gradient poorly. In a few test crystals an s electron was worth about +3.6 mm/s of shift, and a p electron −0.4.", "The remaining notes are on the crystal's structure and ground state.", "The crystal lies 49 meV per atom above another structure of this formula, one built by analogy with a form of CaRh₃Sn₂, in space group P6mm."]}, "run_times": {"this_property": ["r²SCAN single point with electric field gradients, 2 runs (12 atoms): 18 s (500 k-points) and 29 s (768 k-points) on 16 vCPUs (Intel Xeon).", "r²SCAN single point (12 atoms, 500 k-points): 27 s on 16 vCPUs (Intel Xeon).", "Together these used 20 vCPU-minutes."]}}